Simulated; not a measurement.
{"formula": "Zr2Ag4Zn3", "space_group": "Fmmm", "property": "relaxed structure and formation energy", "method": {"name": "r²SCAN", "program": "dft", "known_error": "On alloys and other crystals with few anions or none in our tests, it missed measured formation enthalpies by 0.05 eV per atom and volumes by 1.5% on average. Its competing phases and elements may have used any of our builds. Put on one zero, their energies agreed within 0.13 meV per atom in nine of ten, but about one magnetic run in fifty ended in another state."}, "notes": ["A learned potential took the relaxation's first steps, and DFT finished it. No distortion of lower symmetry was looked for, except any that an order of spins or orbitals brings, so the crystal may be unstable against one.", "The hull is built from a list of measured and predicted phases of these elements, in the same method. Most of those were relaxed by a learned potential and then loosely by DFT, which in a few left the potential's cell as it was.", "In our tests the cohesive energies of 22 transition metals missed by 0.4 eV per atom on average, and a compound carries its elements' errors in proportion.", "The states at the Fermi level are averaged over about 0.1 eV.", "A label such as Zn1 counts that element's sites, in the structure's order.", "The formation energy is relative to ω-Zr (lower in r²SCAN than its usual form), fcc Ag and hcp Zn.", "Our list of phases has no other structure of this formula, so none was compared."], "caution": "Some of these results are doubtful; see the notes after them.", "values": {"formation_energy_eV_per_atom": -0.198, "energy_above_hull_meV_per_atom": 3, "cohesive_energy_eV_per_atom": 3.23, "band_gap_eV": 0.0, "states_at_fermi_level_per_eV_per_atom": 0.43, "unenhanced_sommerfeld_coefficient_mJ_per_K2_per_mol_of_atoms": 1.02, "density_g_per_cm3": 8.85, "volume_Å3_per_atom": 16.89, "magnetic_order": "none", "dimensions_of_bonding": 3, "is_polar": false, "nearest_neighbours_Å": {"Zn–Zn": 2.5, "Ag–Ag": 2.65, "Zr–Ag": 2.96}, "neighbours": {"Zr": "8 Ag (4 at 2.96, 2 at 3.10 and 2 at 3.16 Å), 6 Zn (2 at 3.00 and 4 at 3.06 Å) and 1 Zr at 3.30 Å", "Ag": "6 Ag at 2.65 to 3.24 Å, 3 Zn (1 at 2.74 and 2 at 2.78 Å) and 4 Zr (2 at 2.96, 1 at 3.10 and 1 at 3.16 Å)", "Zn1": "4 Zn at 2.57 Å, 4 Ag at 2.74 Å and 4 Zr at 3.00 Å [icosahedron]", "Zn2": "4 Zn (2 at 2.50 and 2 at 2.57 Å), 4 Ag at 2.78 Å and 4 Zr at 3.06 Å [icosahedron]"}, "lowest_mixture_of_other_formulas": [{"formula": "ZrZn2", "space_group": "Fd-3m", "share_of_atoms": 0.5, "formation_energy_eV_per_atom": -0.374, "structure_is_from": "the Materials Project"}, {"formula": "Ag", "share_of_atoms": 0.389}, {"formula": "ZrAg", "space_group": "P4/nmm", "share_of_atoms": 0.111, "formation_energy_eV_per_atom": -0.123, "structure_is_from": "the Materials Project"}], "energy_above_that_mixture_meV_per_atom": 3}, "structure": {"cell": {"a": 5.006, "b": 8.999, "c": 13.497}, "sites": [["Zr", "8i", 0, 0, 0.3777], ["Ag", "16m", 0, 0.1573, 0.1736], ["Zn", "4a", 0, 0, 0], ["Zn", "8e", 0.25, 0.25, 0]], "relaxed_in": "r²SCAN", "before_relaxation": {"source": "a guess, made by putting other elements into another crystal's structure, and relaxing or resizing it with learned potentials", "space_group": "Fmmm", "cell": {"a": 5.026, "b": 8.971, "c": 13.496}, "sites": [["Zr", "8i", 0, 0, 0.3777], ["Ag", "16m", 0, 0.1572, 0.1737], ["Zn", "4a", 0, 0, 0], ["Zn", "8e", 0.25, 0.25, 0]]}}, "notes_on_the_results": {"notes": ["In a separate calculation of its elastic constants at 0 K, a strain lowered the structure's energy, so it came out mechanically unstable. These values are for it undistorted.", "The relaxed crystal is itself among the listed phases, one built by analogy with a form of Er₂Ag₄Zn₃.", "No lower state came from starting with parallel or opposed spins."]}, "run_times": {"relaxation_and_ground_state": ["The learned potential PET-MAD, first guess at the structure, which DFT may not use (9 atoms): 18 s on 4 vCPUs (AMD EPYC).", "r²SCAN single point, 7 runs (9 atoms): from 10 s (240 k-points, light settings) to 24 s (240 k-points, spin-polarised, light settings) on 4 vCPUs (AMD EPYC), summing to 2.1 min.", "r²SCAN single point, 4 runs (18 atoms, 120 k-points, spin-polarised, light settings): 14 to 17 s each on 16 vCPUs (AMD EPYC), summing to 61 s.", "r²SCAN relaxation (9 atoms, 240 k-points, 6 steps): 11 s on 16 vCPUs (AMD EPYC).", "r²SCAN single point with band energies (9 atoms, 324 k-points, bands at 282 k-points): 15 s on 16 vCPUs (AMD EPYC).", "Together these used 33 vCPU-minutes."]}}